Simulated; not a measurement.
{"material": "P6₃/mcm Y₅Ge₃(0001) on P6₃/mmc PdTe(0001)", "family": "joints between two conductors", "design": {"substrate": "PdTe", "film": "Y5Ge3", "fit": 1}, "method": "One abrupt interface between two stoichiometric slabs in vacuum, at 0 K, with the film strained to the substrate. Indices are on the axes of each space group's standard setting. Each crystal was relaxed beforehand in r²SCAN+rVV10 in VASP. The learned potential PET-MAD ranked its faces and endings, and with D3 chose the arrangement, and but for magnetic metals and some other magnets set the film's thinning and inner displacements and each slab's far face, which DFT holds as they are. r²SCAN+rVV10 in our DFT code (PAW, 480 eV, dipole correction) relaxed up to 6 Å on each side of the interface, and the same atoms of each slab alone, for up to three pairs of endings. The values are those of the pair with the highest work of separation less the cost of its two cuts, which is the potential's less what the bare slabs gain in DFT.", "check_against_measurements": {"summary": "The works were compared with published values for 30 pairs. The 6 pairs of solid elements, whose values rest on estimated surface energies, were 0.27 J/m² off (root mean square), but the 24 of a metal on a carbide, nitride or boride, mostly measured as liquid drops and then raised by 28% (the median by which the solid metals' calculated surface energies exceed their liquids' measured surface tensions), were 1.3 J/m² too high on average, and their differences hardly beat predicting none (1.15 against 1.26 J/m²). The work functions of 41 faces, nearly all of elements, were 0.31 eV off, and 0.11 eV too low on average. Works between other compounds, and the distance, are unchecked. About a fifth of the library was added after this comparison: most of its magnets, ordered alloys and semimetals, every crystal of over 24 atoms, and those with Pr, Nd or a noble gas.", "properties": {"work of separation": {"bar": "missed, with an error in a change of 1.18 J/m², against a bar of 0.45 and 1.44 for predicting no change", "least_change_taken_as_resolved": "1.45 J/m²"}, "contact potential": {"bar": "missed, with an error in a change of 0.41 eV, against a bar of 0.30 and 0.82 for predicting no change", "least_change_taken_as_resolved": "0.45 eV"}}}, "warnings": ["Nothing tests how far the two crystals would react in time, or whether this interface could be grown. Other faces, endings or oxygen contents can give very different values."], "caution": "Some of these results are doubtful; see the notes after them.", "substrate": {"formula": "PdTe", "space_group": "P6_3/mmc", "lattice_lengths_A": [4.17, 4.17, 5.708], "face": "(0001)", "cells_in_the_ending": 1, "outer_planes_before_relaxing": "Pd, Te at 1.4 Å, Pd at 2.9 Å", "on_the_relaxed_bare_face": "each element's outermost atom lies at a depth of 0.0 Å for Te and 1.1 Å for Pd", "bare_work_function_eV": 4.78}, "film": {"formula": "Y5Ge3", "space_group": "P6_3/mcm", "lattice_lengths_A": [8.473, 8.473, 6.415], "face": "(0001)", "cells_in_the_ending": 1, "outer_planes_before_relaxing": "Y₂, Y₃Ge₃ at 1.6 Å", "on_the_relaxed_bare_face": "each element's outermost atom lies at a depth of 0.0 Å for Y and 1.4 Å for Ge", "note": "The lattice lengths are the unstrained crystal's, and the bare levels the strained film's.", "bare_work_function_eV": 2.49}, "fit": "1 cell of Y₅Ge₃(0001) on 4 of PdTe(0001), with [2-1-10] along [11-20], in 60.2 Å² and 72 atoms; the film is strained by −1.6% and −1.6% in the plane and +1.3% along its normal", "values": {"work_of_separation_J_per_m2": 3.14, "shortest_distance_across_A": 2.42, "contact_potential_eV": -2.29}, "standard_errors": {}, "definitions": {"work_of_separation_J_per_m2": "The energy to part the interface into two relaxed slabs, with the film still strained.", "shortest_distance_across_A": "The shortest distance between an atom of the substrate and one of the film.", "contact_potential_eV": "The film's work function less the substrate's, on the bare faces that join."}, "search": ["the learned potential PET-MAD, with D3's dispersion, relaxed 64 placings of 6 pairs of endings, and has a work of separation of 2.93 J/m² for this one", "PdTe ends, before relaxing and in one cell of its face, in Pd, Te at 1.4 Å, Pd at 2.9 Å", "Y₅Ge₃ ends, before relaxing and in one cell of its face, in Y₂, Y₃Ge₃ at 1.6 Å"], "other_endings": ["in the same DFT with Y₅Ge₃ ending in Y, Y₃Ge₃ at 1.6 Å (the cut goes through a plane of Y₂, and leaves it partly filled, with Y), which ranks 0.59 J/m² behind: contact potential −2.40 eV and work of separation 2.61 J/m², with a bare work function of 2.39 eV for Y₅Ge₃ and Ge–Pd nearest across (its joined cell's furthest atom, of Pd, moved 1.49 Å; less sure, for a rearranged joined cell and a rearranged bare slab)", "in the same DFT with Y₅Ge₃ ending in Y₃Ge₃, Y₂ at 1.6 Å, which ranks 1.15 J/m² behind: contact potential −1.16 eV and work of separation 2.00 J/m², with a bare work function of 3.62 eV for Y₅Ge₃ and Ge–Pd nearest across (its joined cell's furthest atom, of Pd, moved 2.08 Å; less sure, for a rearranged joined cell and a rearranged bare slab)"], "bonding": "shortest distance across 2.42 Å (Ge–Pd, the film's atom first); contacts within 1.17 times their covalent radii and 0.7 Å of both atoms' shortest: Ge–Pd 5.0 per nm² at 2.42–2.56 Å, Y–Pd 23.2 per nm² at 2.86–3.37 Å, Y–Te 13.3 per nm² at 3.01–3.48 Å", "structure": {"cell_A": [[8.34, 0.0, 0.0], [-4.17, 7.223, 0.0], [0.0, 0.0, 38.4]], "symbols": "Te Pd Te Pd Te Pd Te Pd Te Pd Te Pd Te Pd Te Pd Te Pd Te Pd Te Pd Te Pd Te Pd Te Pd Te Pd Te Pd Te Pd Te Pd Te Pd Te Pd Y Y Y Ge Ge Ge Y Y Y Y Y Ge Ge Ge Y Y Y Y Y Ge Ge Ge Y Y Y Y Y Ge Ge Ge Y Y", "substrate_atoms": 40, "positions_from_the_learned_potential_A": [[2.08, 1.2, 6.74], [4.17, 7.21, 8.0], [0.0, 2.4, 9.42], [4.16, 7.22, 10.88], [2.08, 1.2, 12.31], [0.0, 0.0, 13.73], [0.02, 2.38, 15.0], [0.25, 0.01, 16.69], [2.31, 1.29, 17.94], [3.65, 6.59, 19.98], [-0.0, 4.81, 6.74], [6.25, 3.6, 8.0], [-2.08, 6.01, 9.42], [6.25, 3.61, 10.88], [0.0, 4.82, 12.31], [-2.08, 3.61, 13.73], [-2.08, 6.02, 15.07], [-1.98, 3.49, 16.54], [0.15, 4.65, 17.77], [-1.08, 3.35, 19.97], [6.25, 1.2, 6.74], [-0.0, 7.21, 8.0], [4.17, 2.4, 9.42], [-0.01, 7.22, 10.88], [6.26, 1.2, 12.31], [4.17, -0.0, 13.73], [4.28, 2.37, 15.2], [0.09, 7.21, 16.56], [6.88, 1.27, 18.38], [1.0, 6.66, 19.14], [4.17, 4.81, 6.74], [2.08, 3.6, 8.0], [2.09, 6.01, 9.42], [2.08, 3.61, 10.88], [4.17, 4.82, 12.31], [2.08, 3.61, 13.73], [2.28, 6.03, 15.38], [2.3, 3.61, 16.59], [4.77, 4.44, 18.62], [4.51, 1.97, 19.94], [4.17, 1.62, 31.66], [-0.8, 3.57, 31.66], [3.38, 6.9, 31.66], [1.23, 1.62, 31.5], [0.67, 6.11, 31.5], [4.84, 4.36, 31.5], [-1.92, 6.44, 30.2], [2.25, 4.03, 30.2], [0.12, 1.62, 28.51], [1.23, 7.09, 28.51], [5.41, 3.39, 28.51], [3.13, 1.62, 28.52], [-0.27, 4.47, 28.53], [3.9, 6.0, 28.52], [2.25, 4.03, 26.9], [-1.92, 6.44, 26.9], [4.42, 1.63, 25.3], [-0.92, 3.36, 25.28], [3.26, 7.1, 25.22], [1.39, 1.63, 25.32], [0.6, 5.98, 25.31], [4.77, 4.49, 25.25], [-1.83, 6.51, 23.64], [2.17, 3.98, 23.63], [0.08, 1.59, 21.99], [1.28, 7.1, 21.98], [5.36, 3.47, 22.18], [3.05, 1.64, 22.01], [-0.25, 4.54, 22.07], [3.93, 5.96, 22.35], [2.1, 3.92, 20.03], [-1.7, 6.46, 20.11]], "relaxed_positions_A": [[2.08, 1.2, 6.74], [4.17, 7.21, 8.0], [0.0, 2.4, 9.42], [4.16, 7.22, 10.88], [2.08, 1.2, 12.31], [0.0, 0.0, 13.73], [-0.05, 2.4, 15.03], [0.18, 0.19, 16.63], [2.32, 1.3, 17.85], [3.72, 6.15, 20.36], [-0.0, 4.81, 6.74], [6.25, 3.6, 8.0], [-2.08, 6.01, 9.42], [6.25, 3.61, 10.88], [0.0, 4.82, 12.31], [-2.08, 3.61, 13.73], [-2.14, 6.05, 15.09], [-2.09, 3.64, 16.51], [0.09, 4.63, 17.71], [-1.08, 3.4, 19.99], [6.25, 1.2, 6.74], [-0.0, 7.21, 8.0], [4.17, 2.4, 9.42], [-0.01, 7.22, 10.88], [6.26, 1.2, 12.31], [4.17, 0.0, 13.73], [4.28, 2.39, 15.22], [0.14, 7.25, 16.59], [7.21, 0.99, 18.94], [1.1, 6.51, 19.13], [4.17, 4.81, 6.74], [2.08, 3.6, 8.0], [2.09, 6.01, 9.42], [2.08, 3.61, 10.88], [4.17, 4.82, 12.31], [2.08, 3.61, 13.73], [2.25, 6.09, 15.36], [2.32, 3.67, 16.58], [4.82, 4.28, 18.76], [4.59, 1.81, 19.99], [4.15, 1.65, 31.76], [-0.82, 3.6, 31.76], [3.36, 6.92, 31.76], [1.21, 1.65, 31.6], [0.65, 6.14, 31.6], [4.82, 4.38, 31.6], [-1.94, 6.46, 30.3], [2.23, 4.06, 30.3], [0.1, 1.65, 28.61], [1.21, 7.11, 28.61], [5.39, 3.41, 28.61], [3.11, 1.65, 28.62], [-0.29, 4.5, 28.63], [3.88, 6.02, 28.62], [2.23, 4.06, 27.0], [-1.94, 6.46, 27.0], [4.38, 1.68, 25.38], [-0.95, 3.43, 25.37], [3.22, 7.15, 25.37], [1.36, 1.67, 25.39], [0.58, 6.02, 25.39], [4.73, 4.54, 25.34], [-1.81, 6.55, 23.71], [2.12, 3.98, 23.68], [0.03, 1.61, 22.08], [1.27, 7.09, 22.03], [5.27, 3.6, 22.12], [3.01, 1.64, 22.0], [-0.28, 4.57, 22.1], [3.89, 6.04, 22.77], [2.02, 3.73, 19.94], [-1.65, 6.5, 20.07]], "largest_force_eV_per_A": 0.039}, "notes_on_the_results": {"warnings": ["The joined cell has rearranged, moving an atom of Pd in PdTe by 3.1 Å, and another search could end elsewhere.", "Alone, the slab of PdTe has rearranged, moving an atom of Pd by 3.0 Å. Its bare levels are that slab's, and the work is measured against it."]}, "run_times": ["structure search with the learned potential PET-MAD and D3 (72 atoms): 237 s on 16 vCPUs (AMD EPYC).", "r²SCAN+rVV10 relaxation of a slab in our DFT code, 7 runs (32 to 72 atoms): 34 to 742 s each on 16 vCPUs (AMD EPYC, Intel Xeon).", "r²SCAN+rVV10 single point of a slab in our DFT code, 7 runs (32 to 72 atoms): 72 to 827 s each on 16 vCPUs (AMD EPYC, Intel Xeon)."]}